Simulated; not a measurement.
{"series": "recombinative desorption, as the cover of the other sites changes (reaction: Cl* + H* → HCl(g); crystal: Si; face: (001)-2×1; a guest atom: with one As atom as the first atom's partner in its dimer; at neighbouring atoms of two dimers in one row (Si–Cl and Si–H))", "what_changes": "the cover of the other sites", "about": "These values are gathered from the members' own records, and the series may have further members that aren't given here. A pair of members is compared in the methods that have both. The methods disagree on it if two put it in opposite orders, each by more than any stated margin, and it's otherwise too close to tell if one is within that margin. Signs are counted likewise. A percentage is null where the mean size is within the margin. Agreement between methods doesn't show that they're right.", "quantities": [{"quantity": "the reaction energy, in eV", "methods_and_checks": ["Plane-wave PAW DFT on slabs in the DFT code, with no zero-point terms. A learned potential proposed the structures, r²SCAN+rVV10 converged them, and any other method is a single point on those. This sort of step missed our check against measurements. Against 6 measured barriers to the desorption of H₂ from Si, Ge and diamond, and of HCl and HBr from Ge, with zero-point terms added and the lowest of our mechanisms for each, r²SCAN+rVV10 was off by 0.33 eV on average (15% of their mean size), and too high in 4. On the same structures the error was 0.34 eV (15%) in HSE06-D3(BJ), 0.43 eV (19%) in rev-vdW-DF2, 0.49 eV (21%) in RPBE. Of 8 differences over 0.3 eV between those cases, r²SCAN+rVV10 had the right sign in 8, and was off by 0.63 eV (39%) on average. Most of the references rest on desorption peaks with an assumed prefactor, and are uncertain by about 15%. The largest misses, on diamond, are each for one mechanism. RPBE has no dispersion term, so can put a state that dispersion binds, as it does a large adsorbed molecule, far too high. The methods' agreement is therefore also counted without it."], "members": [{"member": "H", "r²SCAN+rVV10": 3.21, "HSE06-D3(BJ)": 3.2, "rev-vdW-DF2": 3.14, "RPBE": 2.78}, {"member": "none", "note": "Its own record lists a doubt.", "r²SCAN+rVV10": 3.01, "HSE06-D3(BJ)": 2.95, "rev-vdW-DF2": 2.74, "RPBE": 2.42}], "agreement": {"margin": 0.03, "all methods but RPBE": {"on_each_member's_sign": {"agree": 2, "disagree": 0}, "on_each_pair's_order": {"agree": 1, "disagree": 0}}, "all methods": {"on_each_member's_sign": {"agree": 2, "disagree": 0}, "on_each_pair's_order": {"agree": 1, "disagree": 0}}, "HSE06-D3(BJ) against r²SCAN+rVV10": {"on_each_member's_sign": {"agree": 2, "disagree": 0}, "on_each_pair's_order": {"agree": 1, "disagree": 0}, "mean_difference": -0.035, "mean_absolute_difference_as_percent_of_the_mean_size": 1.1, "mean_absolute_difference_in_changes_between_members_as_percent_of_their_mean_size": 25.0}, "rev-vdW-DF2 against r²SCAN+rVV10": {"on_each_member's_sign": {"agree": 2, "disagree": 0}, "on_each_pair's_order": {"agree": 1, "disagree": 0}, "mean_difference": -0.17, "mean_absolute_difference_as_percent_of_the_mean_size": 5.5, "mean_absolute_difference_in_changes_between_members_as_percent_of_their_mean_size": 100.0}, "RPBE against r²SCAN+rVV10": {"on_each_member's_sign": {"agree": 2, "disagree": 0}, "on_each_pair's_order": {"agree": 1, "disagree": 0}, "mean_difference": -0.51, "mean_absolute_difference_as_percent_of_the_mean_size": 16.4, "mean_absolute_difference_in_changes_between_members_as_percent_of_their_mean_size": 80.0}}}]}